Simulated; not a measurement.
{"reaction": "Ir(hfac)3 + H2O → Ir(OH)(hfac)2 + Hhfac", "what": "Exchange of hfac in tris(hexafluoroacetylacetonato)iridium with H2O, in the gas", "ligands": {"hfac": "hexafluoroacetylacetonato", "OH": "hydroxo"}, "about": "Each species is calculated as one uncharged molecule in vacuum, in its lowest form found, whatever its form in a real solid, liquid or vapour. Molecules are chosen to fill series, and some have never been made.", "series": ["Exchange of hfac in M(hfac)3 with H2O, in the gas", "Exchange of X in IrX3 with H2O, in the gas"], "method": {"program": "The DFT code, in Gaussian basis sets, with all electrons and scalar relativity (X2C).", "structures": "Shapes, conformers and spins were searched with the learned potential OrbMol-v2. The lowest few of each spin were then relaxed in PBE0-D3(BJ), which also gave the harmonic vibrations. That used x2c-TZVPPall on C and H, and the energies' basis on other atoms.", "energies": "Single points on those structures, each with a search for lower electronic states, in x2c-TZVPPall (quadruple zeta from K on) with added diffuse functions, and with no counterpoise correction. Open shells are unrestricted, and so is a singlet where that lowers it. Each species has the spin that is lowest in ωB97M-V, which is the main method. ωB97M(2) is a double hybrid. Its second-order term can fail badly for a partly filled d shell, above all in the first row.", "thermal_terms": "An ideal gas at 1 bar, of rigid rotors with PBE0-D3(BJ)'s unscaled harmonic vibrations. The entropy of modes under about 100 cm⁻¹ is damped by Grimme's formula. Only one conformer counts, so entropies and free energies of floppy molecules are rough. All the methods share these terms, and the spin–orbit shift.", "charges_and_bond_orders": "Intrinsic charges and spin populations come from the DFT code's own form of intrinsic atomic orbitals, and bond orders are Wiberg–Mayer indices in similar orbitals.", "spin_orbit_coupling": "Its shift is that of self-consistent two-component PBE0, in a triple-zeta basis with spin–orbit core potentials on heavy atoms. A light degenerate radical has its first-order lowering instead, and a free F, Cl or Br atom has its hydride's shift plus that lowering (an atom's from the DFT code's built-in PBE atom)."}, "check_against_measurements": "This reaction counts as unchecked, as the check had too few cases like it. On 30 measured exchange enthalpies (nearly all the mean, per ligand, of replacing all of a centre's halides, methyls or hydrides with HF or water), ωB97M-V is off by a mean of 5 kJ/mol (11%), and passes the marks that were set beforehand.", "check_of_the_search": "Of 139 random reactions that were searched again, with 2.5 times the effort and other random starts, 0 of 263 species and 2 of 32 saddles came out over 4 kJ/mol lower. The largest fall in a barrier was 41 kJ/mol (13%). The reaction enthalpies moved by a mean of 0.1 kJ/mol (0.04%). That leaves out 1 whose repeat hadn't ended.", "products_less_reactants": {"enthalpy_at_298_K_kJ_per_mol": {"ωB97M-V": 188.4, "PBE0-D3(BJ)": 185.6, "r²SCAN-D4": 183.9, "ωB97M(2)": 196.2}, "agreement": "The 4 values agree on its sign. They span 12 kJ/mol, or 6% of ωB97M-V's.", "its_parts_kJ_per_mol": {"ωB97M-V electronic energy": 191.7, "spin–orbit shift": -3.8, "PBE0-D3(BJ) zero-point energy": 5.8, "heating to 298 K": -5.3}, "PBE0-D3(BJ)_entropy_at_298_K_J_per_mol_K": 79, "ωB97M-V_Gibbs_energy_at_1_bar_kJ_per_mol": {"298 K": 165, "500 K": 147, "700 K": 130}, "D3(BJ)_dispersion's_part_of_PBE0's_value_kJ_per_mol": 15.8}, "barrier": {"path": "One step, in the reactant's spin, in which one molecule of the co-reactant binds to the centre, and passes a hydrogen to the leaving ligand's donor atom. No other mechanism was searched, and one may be faster. Any complex of the two reactants isn't calculated here. Where a Lewis acid meets a base such as NH3 or H2O, the barrier from their complex can be higher by 100 kJ/mol or more.", "no_result": "In 32 tries the learned potential OrbMol-v2 found no saddle point that joins these reactants and products. That doesn't show that there is none."}, "species": [{"species": "Ir(hfac)3", "name": "tris(hexafluoroacetylacetonato)iridium", "formula": "C15H3F18IrO6", "spin": "singlet", "spins_tried": ["singlet", "triplet", "quintet"], "starts_relaxed": {"by the learned potential": 46, "by DFT, until clearly higher": 6}, "in_PBE0-D3(BJ)": {"bonds_to_the_centre": [{"ligand": "hfac", "count": 3, "binds": "by 2 of its 2 possible donor atoms", "distances_Å": {"Ir–O": [1.995, 1.995]}, "sum_of_those_bonds'_orders": 0.89, "ligand's_intrinsic_charge_e": -0.44}], "angles_degrees": {"O–Ir–O": [88, 89, 90, 95, 176]}, "centre's_charge_e": {"intrinsic": 1.3, "Bader": 1.69}, "dipole_moment_D": 0.01, "highest_filled_level_eV": -7.7, "orbital_gap_eV": 4.42, "zero_point_energy_kJ_per_mol": 541.2, "entropy_at_298_K_J_per_mol_K": 915, "strongest_harmonic_infrared_bands_[cm⁻¹,km/mol]": [[1208, 1164], [1236, 599], [1246, 1390], [1286, 1276], [1665, 788]], "atoms_Å": "Ir 0.000 0.000 0.000; F 4.432 -0.828 1.051; C 3.790 -0.046 1.917; F 4.625 0.918 2.300; F 3.477 -0.773 2.985; C 2.518 0.514 1.268; O 1.730 -0.401 0.910; C 2.371 1.890 1.145; C 1.268 2.506 0.567; C 1.215 4.038 0.505; F 0.159 4.481 1.184; F 1.101 4.441 -0.757; F 2.305 4.601 1.023; O 0.244 1.979 0.057; H 3.160 2.518 1.521; F -5.126 0.823 -0.753; C -3.961 0.670 -1.379; F -4.062 -0.380 -2.191; F -3.742 1.753 -2.119; C -2.800 0.461 -0.398; O -1.701 0.308 -0.995; C -3.059 0.460 0.967; C -2.089 0.273 1.942; C -2.499 0.304 3.420; F -1.847 1.280 4.050; F -2.192 -0.850 4.004; F -3.805 0.513 3.575; O -0.854 0.071 1.801; H -4.076 0.614 1.288; F 2.070 -1.908 -4.427; C 1.899 -0.796 -3.715; F 1.251 0.085 -4.471; F 3.101 -0.299 -3.428; C 1.120 -1.053 -2.418; O 0.948 0.004 -1.755; C 0.711 -2.346 -2.119; C 0.013 -2.695 -0.971; C -0.398 -4.158 -0.762; F -1.725 -4.248 -0.686; F 0.013 -4.943 -1.755; F 0.118 -4.621 0.373; O -0.363 -1.961 -0.019; H 0.950 -3.126 -2.822"}}, {"species": "H2O", "name": "water", "formula": "H2O", "smiles": "O", "spin": "singlet"}, {"species": "Ir(OH)(hfac)2", "name": "bis(hexafluoroacetylacetonato)(hydroxo)iridium", "formula": "C10H3F12IrO5", "spin": "singlet", "spins_tried": ["singlet", "triplet", "quintet"], "starts_relaxed": {"by the learned potential": 46, "by DFT, until clearly higher": 8}, "in_PBE0-D3(BJ)": {"bonds_to_the_centre": [{"ligand": "OH", "count": 1, "distances_Å": {"Ir–O": 1.861}, "bond_order": 0.9, "relaxed_force_constant_N_per_m": 431, "ligand's_intrinsic_charge_e": -0.35}, {"ligand": "hfac", "count": 2, "binds": "by 2 of its 2 possible donor atoms", "distances_Å": {"Ir–O": [1.998, 1.999]}, "sum_of_those_bonds'_orders": 0.92, "ligand's_intrinsic_charge_e": -0.42}], "angles_degrees": {"O–Ir–O": [76, 87, 88, 89, 95, 140, 144, 177]}, "centre's_charge_e": {"intrinsic": 1.22, "Bader": 1.54}, "dipole_moment_D": 1.22, "highest_filled_level_eV": -7.28, "orbital_gap_eV": 3.95, "zero_point_energy_kJ_per_mol": 398.8, "entropy_at_298_K_J_per_mol_K": 736, "strongest_harmonic_infrared_bands_[cm⁻¹,km/mol]": [[1203, 526], [1211, 313], [1234, 457], [1246, 878], [1285, 824]], "atoms_Å": "Ir 0.000 0.000 0.000; O 1.266 -1.323 -0.329; H 1.330 -1.961 0.392; F -4.422 1.703 -2.239; C -3.935 1.063 -1.179; F -4.292 1.739 -0.088; F -4.498 -0.142 -1.126; C -2.408 0.929 -1.234; O -1.959 0.334 -0.212; C -1.723 1.434 -2.325; C -0.344 1.332 -2.506; C 0.277 1.892 -3.794; F 0.785 0.898 -4.519; F 1.256 2.741 -3.500; F -0.618 2.535 -4.544; O 0.513 0.807 -1.755; H -2.297 1.920 -3.096; F -1.156 3.841 3.380; C -0.730 3.599 2.142; F -1.584 4.164 1.292; F 0.457 4.182 1.992; C -0.617 2.097 1.850; O -0.249 1.878 0.665; C -0.900 1.189 2.862; C -0.777 -0.191 2.744; C -1.066 -1.071 3.967; F 0.025 -1.763 4.294; F -1.435 -0.357 5.028; F -2.039 -1.935 3.689; O -0.433 -0.873 1.742; H -1.208 1.583 3.816"}}, {"species": "Hhfac", "name": "hexafluoroacetylacetone (enol)", "formula": "C5H2F6O2", "smiles": "O=C(/C=C(\\O)C(F)(F)F)C(F)(F)F", "spin": "singlet"}], "run_times": ["search over shapes, conformers and spins, with the learned potential OrbMol-v2, 4 runs (3 to 43 atoms): 13 to 866 s each on 4 vCPUs (AMD EPYC, Intel Xeon).", "PBE0-D3(BJ) relaxations and vibrations, in the DFT code (43 atoms): 2,861 s on 32 vCPUs (AMD EPYC).", "single points in four functionals, with PBE0's charges and bond orders, in the DFT code (43 atoms): 711 s on 32 vCPUs (AMD EPYC).", "PBE0-D3(BJ) relaxations and vibrations, in the DFT code (3 atoms): 7 s on 4 vCPUs (AMD EPYC).", "single points in four functionals, with PBE0's charges and bond orders, in the DFT code (3 atoms): 13 s on 4 vCPUs (AMD EPYC).", "PBE0-D3(BJ) relaxations and vibrations, in the DFT code (31 atoms): 3,117 s on 16 vCPUs (AMD EPYC).", "single points in four functionals, with PBE0's charges and bond orders, in the DFT code (31 atoms): 1,196 s on 16 vCPUs (AMD EPYC).", "PBE0-D3(BJ) relaxations and vibrations, in the DFT code (15 atoms): 81 s on 8 vCPUs (AMD EPYC).", "single points in four functionals, with PBE0's charges and bond orders, in the DFT code (15 atoms): 58 s on 8 vCPUs (AMD EPYC).", "PBE0 single points without and with spin–orbit coupling, in the DFT code (43 atoms): 64 s on 32 vCPUs (AMD EPYC).", "PBE0 single points without and with spin–orbit coupling, in the DFT code (3 atoms): 3 s on 4 vCPUs (AMD EPYC).", "PBE0 single points without and with spin–orbit coupling, in the DFT code (31 atoms): 87 s on 16 vCPUs (AMD EPYC).", "PBE0 single points without and with spin–orbit coupling, in the DFT code (15 atoms): 8 s on 8 vCPUs (AMD EPYC).", "search for the saddle point, with the learned potential OrbMol-v2 (46 atoms): 2,624 s on 4 vCPUs (AMD EPYC)."]}